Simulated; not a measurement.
{"formula": "Li4TbHo3Te8", "space_group": "R-3m", "property": "relaxed structure and formation energy", "method": {"name": "r²SCAN+rVV10", "program": "our DFT code"}, "notes": ["A learned potential took the relaxation's first steps, and DFT finished it. No distortion of lower symmetry was looked for, except any that an order of spins or orbitals brings, so the crystal may be unstable against one.", "The values with spin–orbit coupling rest on a further run, with no atom moved. All the others leave it out. In our tests on six compounds, our DFT code and VASP differed by 0.01 eV per atom on average in the coupling's effect on the formation energy.", "The hull is built from a list of measured and predicted phases of these elements, in the same method. Most of those were relaxed by a learned potential and then loosely by DFT, which in a few left the potential's cell as it was.", "A label such as Li1 counts that element's sites, in the structure's order.", "The formation energy is relative to bcc Li, hcp Tb (taken without spin, though weak 5d moments would lower that metal by about 20 meV per atom in r²SCAN with 4f frozen), hcp Ho (taken without spin, though weak 5d moments would lower that metal by about 20 meV per atom in r²SCAN with 4f frozen) and trigonal Te.", "Our list of phases has no other structure of this formula, so none was compared.", "Tb and Ho are calculated as trivalent, with their 4f electrons held in the core, so those moments and levels are left out. Their PAW files are pslibrary's, regenerated with an added f projector that was set by agreement with VASP.", "Holding 4f in the core leaves false steps in formation energy from one lanthanide to the next. The energy above the hull mostly cancels these steps. A frozen 4f shell overstates the lanthanides' contraction. In our r²SCAN tests against measured cells, insulators' volumes were typically 2% too large with Pr or Nd and 1 to 2% too small with Dy to Tm, against 0.5% too large with Y, La or Lu.", "The gap in r²SCAN+rVV10 is typically 20 to 30% too narrow, by our tests.", "With spin–orbit coupling a gap in r²SCAN+rVV10 is usually too narrow, so it needn't be nearer the real one than the gap without.", "Its values with spin–orbit coupling are our DFT code's without it, plus the changes that VASP finds in r²SCAN, since our DFT code can't add it with our PAW files that hold 4f electrons in the core."], "caution": "Some of these results are doubtful; see the notes after them.", "structure": {"cell": {"a": 8.615, "c": 21.027}, "sites": [["Li", "3a", 0, 0, 0], ["Li", "9e", 0.5, 0, 0], ["Tb", "3b", 0, 0, 0.5], ["Ho", "9d", 0.5, 0, 0.5], ["Te", "6c", 0, 0, 0.2511], ["Te", "18h", 0.1657, 0.8343, 0.0819]], "relaxed_in": "r²SCAN+rVV10", "before_relaxation": {"source": "a calculated one from the Alexandria database", "space_group": "R-3m", "cell": {"a": 8.669, "c": 21.186}, "sites": [["Li", "3a", 0, 0, 0], ["Li", "9e", 0.5, 0, 0], ["Tb", "3b", 0, 0, 0.5], ["Ho", "9d", 0.5, 0, 0.5], ["Te", "6c", 0, 0, 0.2513], ["Te", "18h", 0.1658, 0.8342, 0.0817]]}}, "values": {"formation_energy_eV_per_atom": -1.521, "energy_above_hull_meV_per_atom": 0, "band_gap_eV": 1.23, "density_g_per_cm3": 6.28, "volume_Å3_per_atom": 28.15, "magnetic_order_without_4f_moments": "none", "formation_energy_with_spin_orbit_eV_per_atom": -1.507, "band_gap_with_spin_orbit_eV": 0.93, "dimensions_of_bonding": 3, "is_polar": false, "nearest_neighbours_Å": {"Li–Te": 3.01, "Ho–Te": 3.05, "Tb–Te": 3.07}, "neighbours": {"Li1": "6 Te at 3.01 Å [LiTe₆ octahedron]", "Li2": "6 Te at 3.03 Å [LiTe₆ octahedron]", "Tb": "6 Te at 3.07 Å [TbTe₆ octahedron]", "Ho": "6 Te (4 at 3.05 and 2 at 3.06 Å) [HoTe₆ octahedron]", "Te1": "3 Li at 3.03 Å and 3 Ho at 3.06 Å", "Te2": "3 Li (1 at 3.01 and 2 at 3.03 Å), 2 Ho at 3.05 Å and 1 Tb at 3.07 Å"}, "lowest_mixture_of_other_formulas": [{"formula": "LiHoTe2", "space_group": "R-3m", "share_of_atoms": 0.75, "formation_energy_eV_per_atom": -1.518, "structure_is_by_analogy": true}, {"formula": "LiTbTe2", "space_group": "R-3m", "share_of_atoms": 0.25, "formation_energy_eV_per_atom": -1.53, "structure_is_by_analogy": true}], "energy_above_that_mixture_meV_per_atom": 0}, "notes_on_the_results": {"notes": ["Through its 6 Te, Li1 shares edges with 6 Li and 6 Ho, and corners with 6 Tb. Through its 6 Te, Li2 shares edges with 6 Li, 2 Tb and 4 Ho, and corners with 6 Ho. Through its 6 Te, Tb shares edges with 6 Li and 6 Ho, and corners with 6 Li. Through its 6 Te, Ho shares edges with 6 Li, 2 Tb and 4 Ho, and corners with 6 Li.", "No moments survive from a start with parallel spins.", "Whether the band gap is direct is left open, since the calculated cell is nearly 4 copies of a smaller one, whose bands it folds together.", "In VASP's r²SCAN, the gap with spin–orbit coupling is 0.97 eV, against 1.27 eV without it. Its band edges weren't searched for again with spin–orbit coupling, so its gap with that may be too wide."], "on_the_method": {"known_error": "On compounds with a large volume per atom in our tests, it missed measured formation enthalpies by 0.06 eV per atom and volumes by 1.7% on average. Its competing phases and elements may have used any of our builds. Put on one zero, their energies agreed within 0.13 meV per atom in nine of ten, but about one magnetic run in fifty ended in another state."}}, "run_times": {"relaxation_and_ground_state": ["The learned potential PET-OMat, first guess at the structure, which DFT may not use (16 atoms): 7 s on 4 vCPUs (AMD EPYC).", "Our DFT code, r²SCAN+rVV10 single point, 2 runs (16 atoms): 33 s (3×3×3 k-mesh, spin-polarised) and 47 s (108 k-points) on 4 vCPUs (Intel Xeon).", "Our DFT code, r²SCAN+rVV10 relaxation (16 atoms, 3×3×3 k-mesh, 6 steps): 12 s on 16 vCPUs (Intel Xeon).", "Our DFT code, r²SCAN+rVV10 single point with band energies (16 atoms, 3×3×3 k-mesh, bands at 35 k-points): 11 s on 16 vCPUs (Intel Xeon).", "Our DFT code, r²SCAN+rVV10 single point with band energies (16 atoms, 3×3×3 k-mesh, bands at 3 k-points): 34 s on 4 vCPUs (Intel Xeon)."]}}